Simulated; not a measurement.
{"formula": "CrNiRu", "space_group": "P2_1/m", "property": "plasma frequency and Fermi velocity", "method": {"name": "r²SCAN", "program": "The DFT code and BoltzTraP2 26.3.1", "known_error": "In our tests on 28 metals, its plasma frequencies missed the measured ones by 13% in the median and were mostly too high, most of all in the magnets Fe and FeSn, at 1.7 and 2.6 times the measured."}, "notes": ["BoltzTraP2 interpolated the bands from 7751 irreducible k-points. The sums over the Fermi surface are at 300 K, without spin–orbit coupling. The plasma frequency is Drude's, unscreened. All electrons are taken to have one mean free path λ, which isn't calculated. Correlations that make electrons heavier are left out.", "These are the figures of the magnetic order that is given, and can change much with that order.", "The remaining notes are on the crystal's structure and ground state.", "r²SCAN puts the magnetic metals Cr, Fe and Co too low in energy beside many of their compounds, so one that has been made can seem unstable, most of all where that element is among its competing phases.", "r²SCAN can give a metal moments that are too large, or that the real one lacks, and can choose the wrong order."], "values": {"plasma_frequency_eV": 2.66, "rms_fermi_velocity_1e5_m_per_s": 2.01, "resistivity_times_mean_free_path_1e-16_ohm_m2": 16.2, "lowest_plasma_frequency_eV": 2.44, "highest_plasma_frequency_eV": 2.85, "resistivity_times_mean_free_path_along_best_axis_1e-16_ohm_m2": 13.8, "resistivity_times_mean_free_path_along_worst_axis_1e-16_ohm_m2": 20.7}, "structure": {"cell": {"a": 4.477, "b": 4.138, "c": 4.56, "beta": 119.79}, "sites": [["Cr", "2e", 0.003, 0.25, 0.1768], ["Ni", "2e", 0.3505, 0.25, 0.847], ["Ru", "2e", 0.6743, 0.25, 0.489]], "relaxed_in": "r²SCAN", "starting_structure": "a calculated one from the Alexandria database"}, "ground_state": {"method": "r²SCAN", "program": "dft", "energy_above_hull_meV_per_atom": 88, "magnetic_order": "antiferromagnetic"}, "notes_on_the_results": {"notes": ["The plasma frequency is 2.85 eV along b, 2.68 at 8° from the normal to the bc plane and 2.44 at 8° from c, with a root mean square of 2.66. On their own k-mesh, these sums have 0.82 states per eV and atom at the Fermi level.", "The resistivity times λ is 13.8 × 10⁻¹⁶ Ω m² along b, 15.6 at 12° from the normal to the bc plane and 20.7 at 12° from c, with a harmonic mean of 16.2."]}, "run_times": {"this_property": ["r²SCAN single point with band energies, 34 runs (12 atoms, 576 k-points, spin-polarised): from 54 s (bands at 152 k-points) to 1.7 min (bands at 431 k-points) on 16 vCPUs, summing to 37 min.", "BoltzTraP2, band interpolation and Boltzmann transport, 4 runs (12 atoms, 20 bands): from 8 s (152 irreducible k-points) to 53 s (2,783 irreducible k-points) on 4 vCPUs (AMD EPYC), summing to 82 s.", "BoltzTraP2, band interpolation and Boltzmann transport (12 atoms, 20 bands, 7,751 irreducible k-points): 2.9 min on 32 vCPUs (AMD EPYC).", "Together these used 12 vCPU-hours."]}}